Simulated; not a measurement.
{"formula": "CsRbAt2O6", "space_group": "Pm", "property": "spin–orbit splittings at the band edges", "method": {"name": "r²SCAN with spin–orbit coupling", "program": "dft", "known_error": "In our tests on 11 semiconductors with no atom heavier than tellurium, r²SCAN's split-off energies were typically 5% under the measured ones (in Carrier and Wei, arXiv:cond-mat/0403409), while its gaps are usually too narrow, and its spin splittings have had only one test against measurement (Sakano et al., arXiv:1205.3005)."}, "notes": ["The bands, and so the gap, were made self-consistent with spin–orbit coupling, with no atom moved.", "Coordinates of k are in the reciprocal axes of the conventional cell.", "The remaining notes are on the crystal's structure and ground state.", "Nearly all the compounds of At from which the hull is built are copies of like elements' compounds, so a missing competing phase is likelier than usual.", "Spin–orbit coupling, left out unless a result names it, is strong in At. In our r²SCAN tests it raised four astatides' formation energies by 0.2 eV per At atom, lowered KAtF₄'s by as much, and narrowed the astatides' gaps by up to 0.9 eV.", "The gap in r²SCAN is typically 20 to 30% too narrow, by our tests.", "With spin–orbit coupling a gap in r²SCAN is usually too narrow, so it needn't be nearer the real one than the gap without."], "structure": {"cell": {"a": 4.498, "b": 6.427, "c": 6.428, "beta": 90.2}, "sites": [["Cs", "1a", 0, 0, 0], ["Rb", "1b", -0.0016, 0.5, 0.5039], ["At", "1a", 0.5155, 0, 0.5132], ["At", "1b", 0.4831, 0.5, 0.0158], ["O", "1a", 0.9482, 0, 0.4903], ["O", "1b", 0.0508, 0.5, 0.988], ["O", "2c", 0.4948, 0.2286, 0.7118], ["O", "2c", 0.5034, 0.277, 0.2197]], "relaxed_in": "r²SCAN", "starting_structure": "a guess, made by putting other elements into another crystal's structure, with its cell estimated from like compounds, by learned potentials and a fit to DFT's volumes"}, "values": {"r²SCAN_gap_without_the_coupling_eV": 2.27, "r²SCAN_gap_with_the_coupling_eV": 1.32, "valence_top_at": "near k = (0.5, 0.12, 0)", "conduction_bottom_at": "near k = (0.46, 0.11, 0)", "valence_spin_splitting_meV": 330, "valence_spin_splitting_coefficient_α_eV_Å": 1.8, "conduction_spin_splitting_meV": 640, "conduction_spin_splitting_coefficient_α_eV_Å": 3.1}, "ground_state": {"method": "r²SCAN", "program": "dft", "energy_above_hull_meV_per_atom": 4, "magnetic_order": "none"}, "notes_on_the_results": {"notes": ["Without the coupling, the conduction edge at the zone-boundary point k = (0.5, 0, 0) has three levels within 410 meV. With it, the second pair of levels there lies 1.49 eV higher than the first, and the third 1.54 eV higher. The closest fit to one threefold level has a split-off energy of 1.49 eV. That doesn't count as a value, since levels so far apart may be unrelated, and fit by chance.", "Without the coupling, the valence edge isn't a threefold level that lies clear of the other bands, so it gets no split-off energy.", "Spins at the valence edge: the band's two branches lie 334 meV apart. The edge lies 0.117 Å⁻¹ from the zone-boundary point k = (0.5, 0, 0), where time reversal makes them meet, and 138 meV higher than the band there. Near that point they part by 2αk, with a linear coefficient α of 1.77 eV Å along [0 1 0], 1.56 along [1 0 0], and next to nothing at right angles to both. The spins circle round the point at right angles to k, in Rashba's pattern. Their component along any one axis makes up at most 53% of their squared length, with each direction of k weighted by its splitting squared. Rashba's pattern makes up 100% of the spins' squared length, with the same weights.", "Spins at the conduction edge: the band's two branches lie 641 meV apart. The edge lies 0.126 Å⁻¹ from the zone-boundary point k = (0.5, 0, 0), where time reversal makes them meet, and 235 meV lower than the band there. Near that point they part by 2αk, with a linear coefficient α of 3.09 eV Å along [0 1 0], 2.76 along [1 0 0], and next to nothing at right angles to both. The spins circle round the point at right angles to k, in Rashba's pattern. Their component along any one axis makes up at most 71% of their squared length, with each direction of k weighted by its splitting squared. But the spin–orbit field that splits the branches keeps less to one axis than the spins do, since they follow it more fully along some axes than along others. The field's share, which is the largest α² over the sum of α² along α's three principal axes, is 56%, and counts as the overall share. Rashba's pattern makes up 95% of the spins' squared length, with the same weights."]}, "run_times": {"this_property": ["r²SCAN+SOC single point with band energies (10 atoms, 48 k-points, with a search for the band edges over many further k-points): 5.0 min on 16 vCPUs (Intel Xeon)."]}}